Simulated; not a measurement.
{"formula": "Ta2RhAu", "space_group": "Pmmm", "property": "Mössbauer parameters", "of": {"nucleus": "197Au"}, "method": {"name": "r²SCAN", "program": "dft", "known_error": "Those of linear gold(I) were 11 to 38% too small, and those of square-planar gold(III) up to 1.9 mm/s off, most of all where the measured one is near zero."}, "notes": ["Spin–orbit coupling is left out, which can move the gradients at and beside Ta and Au. In our tests it moved some heavy elements' by next to nothing, and Bi's in Bi₂Se₃ by over half.", "Where the asymmetry is near 1, the signs and Vzz's axis say little.", "The line was fitted to shifts from −1.47 to +2.45 mm/s, so one outside that range may be further off."], "structure": {"cell": {"a": 2.865, "b": 4.064, "c": 5.614}, "sites": [["Ta", "2q", 0, 0, 0.2406], ["Rh", "1f", 0.5, 0.5, 0], ["Au", "1h", 0.5, 0.5, 0.5]], "relaxed_in": "r²SCAN", "starting_structure": "a calculated one from the Alexandria database"}, "values": {"sites": {"Au": {"isomer_shift_mm_per_s": null, "quadrupole_splitting_mm_per_s": 2.18, "Vzz_1e21_V_per_m2": 17.9, "asymmetry": 0.97}}}, "ground_state": {"method": "r²SCAN", "program": "dft", "energy_above_hull_meV_per_atom": 60, "magnetic_order": "none"}, "notes_on_the_results": {"notes": ["The parameters are for atoms at rest. Velocities are for the γ ray of 77.3 keV. The splitting has the sign of eQVzz, for the ground level's tabulated quadrupole moment Q of +547 mb (Stone, IAEA, INDC(NDS)-0833, 2021).", "At Au the isomer shift comes out as +4.11 mm/s.", "At Au the asymmetry is so near 1 that the quadrupole splitting and Vzz have no sign.", "By Löwdin's projections in the DFT code, Au's d orbitals hold 9.46 electrons, and dxy + dx²−y² − (dxz + dyz)/2 − dz² is −0.07, with z along the axis of Vzz. These counts move charge from anions to cations, so they compare only between sites with like neighbours, and to about 0.03 electron. A positive imbalance makes Vzz more positive, but uneven p orbitals, which aren't counted, often outweigh it.", "The isomer shift is against a source in Pt, from the density at the nucleus by a straight line that is fitted to the measured shifts of 12 sites. It misses those by nearly a fifth of their range, so the shift isn't given as a value."]}, "run_times": {"this_property": ["r²SCAN single point with electric field gradients (4 atoms, 14,896 k-points): 6.6 min on 4 vCPUs (Intel Xeon).", "r²SCAN single point with electric field gradients on a coarser k-mesh as a check (4 atoms, 5,600 k-points): 2.4 min on 4 vCPUs (Intel Xeon).", "r²SCAN single point (4 atoms, 3,240 k-points): 41 s on 4 vCPUs (Intel Xeon).", "Together these used 39 vCPU-minutes."]}}